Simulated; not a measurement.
{"formula": "Ce(BH4)3", "space_group": "Fm-3c", "property": "band gap", "method": {"name": "HSE06, without phonons or spin–orbit coupling", "program": "dft", "known_error": "We have no test on such magnets, and in our tests on 44 magnetic insulators of 3d metals HSE06 missed the measured gap by 0.7 eV on average."}, "notes": ["The remaining notes are on the crystal's structure and ground state.", "r²SCAN leaves the 4f electron of trivalent Ce at the Fermi level, which can make an insulator a metal. A partly filled 4f shell has several states in r²SCAN, and a calculation can end in one that is up to 0.1 eV per atom above the lowest.", "r²SCAN can choose the wrong magnetic order, or give one to a crystal that really has none."], "caution": "The crystal's structure or ground state is in some doubt; see the notes after the results.", "values": {"band_gap_eV": 4.26, "gap_type": "direct", "valence_top_at": "Γ", "conduction_bottom_at": "Γ", "least_direct_gap_eV": 4.26}, "structure": {"cell": {"a": 11.538}, "sites": [["Ce", "8b", 0, 0, 0], ["B", "24c", 0.25, 0, 0], ["H", "96i", 0, 0.0883, 0.191]], "relaxed_in": "r²SCAN", "starting_structure": "a calculated one from the Open Quantum Materials Database"}, "ground_state": {"method": "r²SCAN", "program": "dft", "energy_above_hull_meV_per_atom": 0, "band_gap_eV": 0.94, "magnetic_order": "ferromagnetic", "kind_of_order_is_decided_in_this_method": false}, "notes_on_the_results": {"notes": ["Both edges belong to the majority spin.", "The valence bands are as high at X, to within 0.01 eV.", "The remaining notes are on the crystal's structure and ground state.", "The magnetic order is undecided, since the lowest states are too close to rank with confidence.", "A distortion to a lower symmetry shifts atoms by up to 0.01 Å, which is averaged out in the structure that is given."]}, "run_times": {"this_property": ["HSE06 single point with band energies (32 atoms, 3×3×3 k-mesh, bands at 6 k-points, spin-polarised): 5.5 min on 16 vCPUs (Intel Xeon)."]}}